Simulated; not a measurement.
{"formula": "La5Si3N", "space_group": "I4/mcm", "property": "magnetic ground state among collinear orders", "method": {"name": "r²SCAN", "program": "dft", "known_error": "On metals with no moment on V to Ni or in an f shell in our tests, it told rightly whether a magnet has a net moment or is an antiferromagnet in 4 of 7, gave moments to 7 of 18 that have no magnetic order, and made weak magnets' moments several times too large. Its competing phases and elements may have used one too. Put on one zero, their energies agreed within 0.13 meV per atom in nine of ten, but about one magnetic run in fifty ended in another state."}, "notes": ["The moments are spins alone, and a site's is that within a sphere whose radius is about 0.4 of its atom's shortest bond.", "A label such as La1 counts that element's sites, in the structure's order.", "The polarisation is averaged over about 0.1 eV.", "r²SCAN can give a metal moments that are too large, or that the real one lacks, and can choose the wrong order."], "caution": "Some of these results are doubtful; see the notes after them.", "structure": {"cell": {"a": 8.077, "c": 14.627}, "sites": [["La", "4c", 0, 0, 0], ["La", "16l", 0.163, 0.663, 0.1506], ["Si", "4a", 0, 0, 0.25], ["Si", "8h", 0.389, 0.889, 0], ["N", "4b", 0, 0.5, 0.25]], "relaxed_in": "r²SCAN", "starting_structure": "a calculated one from the Alexandria database"}, "values": {"magnetic_order": "ferromagnetic", "kind_of_order_is_decided_in_this_method": true, "net_moment_μB_per_formula_unit": 1.75, "magnetisation_T": 0.086, "site_moments_μB": {"La1": 0.36, "La2": 0.05, "Si1": -0.04}, "spin_polarisation_at_fermi_level_percent": 52, "list_of_orders": [{"order": "parallel spins", "energy_meV_per_magnetic_atom": 0}, {"order": "spins opposed in none of the La1–La1 pairs at 5.71 Å and half at 7.31 Å", "energy_meV_per_magnetic_atom": 11.7}, {"order": "spins opposed in none of the La1–La1 pairs at 5.71 Å and all at 7.31 Å", "energy_meV_per_magnetic_atom": 26}, {"order": "spins opposed in half of the La1–La1 pairs at 5.71 Å and half at 7.31 Å (0.3 μB on La)", "energy_meV_per_magnetic_atom": 37}, {"order": "spins opposed in all of the La1–La1 pairs at 5.71 Å and none at 7.31 Å (0.2 μB on La)", "energy_meV_per_magnetic_atom": 38}]}, "ground_state": {"method": "r²SCAN", "program": "dft", "energy_above_hull_meV_per_atom": 20}, "notes_on_the_results": {"notes": ["By their coarse meshes of k-points, the list's energies can be several meV off.", "This is the lowest state found from nine collinear starts. The list's distances and energies, per magnetic atom, are from rougher runs with fewer k-points, on the structure relaxed from parallel spins. With the two compared states relaxed and with the full k-points, the best other state lies 5.9 meV per magnetic atom higher. Most of the moment lies outside the spheres of the atoms that count as magnetic, so these energies aren't couplings between those atoms' spins. The best other state turns over less often than the simplest orders do, as with two layers up and two down, or unevenly, as with one spin in four. Against parallel spins, the lowest of the simplest lies at +23 meV per magnetic atom with the full k-points. The list leaves out further states, from +41 up. The atoms that count as magnetic here are 1/5 of the La."]}}